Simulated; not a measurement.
{"formula": "SrCa5Te6", "space_group": "C2/m", "property": "lattice thermal conductivity", "of": {"temperature_K": 600}, "method": {"name": "the phonons' Boltzmann equation with three-phonon, four-phonon and isotope scattering, and wave-like tunnelling between branches, on forces from r²SCAN+rVV10", "program": "The DFT code, phono3py 4.13 and FourPhonon 1.3, with our own scripts for the force constants", "known_error": "In our test of r²SCAN near 300 K on 44 crystals that are bonded in three dimensions, it lay typically 13% above single crystals' measured values and 50% above polycrystals', and one in ten was off by a factor of 2."}, "notes": ["Sr and Ca are ordered here on sites with like surroundings, over which a real sample may mix them at random. The conductivity is the ordered model's. Scattering by disorder is left out, so the disordered alloy's may be several times lower, above all where it mixes unlike masses.", "The conductivity is a mean over directions, for the perfect lattice as it is at 0 K, whether or not that survives to this temperature.", "The force constants were fitted to the forces in 118 randomly displaced supercells, with Born charges found by perturbation theory with r²SCAN.", "The strongest bonds set the cubic forces' share, which says little of a loosely held atom.", "The carriers' medians are weighted by the heat that each mode carries, and that of the free path needn't be the product of the other two. These medians follow whichever modes still carry the heat, so more scattering can raise them.", "Branches are counted from the lowest at each wavevector.", "The phonons' mesh has 810 wavevectors, and a listed mode's share of the heat is that of all its equivalent wavevectors together. The modes nearest Γ also stand for the longer waves that the mesh misses, so their shares, and those of the lowest frequencies, depend on the mesh. The four-phonon rates are sampled at random, so the lifetime and share of a mode that is scattered mostly that way can be far off.", "Tunnelling between branches is in the conductivity, and is left out of the shares of the heat and of the medians.", "This cell is nearly made up of copies of a smaller one, whose branches it folds together, so tunnelling's share isn't settled. In our test, on structures that a learned potential relaxed and with its forces, practically pure MgO, Si and AlN in cells of 16 to 64 atoms got 11 to 25% less conductivity than in their own cells, and up to 22% of it counted as tunnelling, against under 1%.", "An element's sites are numbered in the order in which the structure lists them.", "Wavevectors q are in the reciprocal axes of the conventional cell. After ≡ comes the shortest equivalent one.", "The values leave out spin–orbit coupling.", "The remaining notes are on the crystal's structure and ground state.", "The gap in r²SCAN+rVV10 is typically 20 to 30% too narrow, by our tests.", "With spin–orbit coupling a gap in r²SCAN+rVV10 is usually too narrow, so it needn't be nearer the real one than the gap without."], "structure": {"cell": {"a": 7.842, "b": 13.582, "c": 7.838, "beta": 109.48}, "sites": [["Sr", "2a", 0, 0, 0], ["Ca", "2d", 0, 0.5, 0.5], ["Ca", "4g", 0, 0.3328, 0], ["Ca", "4h", 0, 0.165, 0.5], ["Te", "4i", 0.2559, 0, 0.746], ["Te", "8j", 0.2447, 0.3297, 0.7456]], "relaxed_in": "r²SCAN+rVV10", "starting_structure": "a calculated one from the Alexandria database"}, "values": {"conductivity_W_per_m_K": 3.3, "conductivity_by_axis_W_per_m_K": {"a": 3.4, "b": 3.2, "c": 3.4}, "principal_conductivities_W_per_m_K": [3.1, 3.2, 3.6], "isotopically_pure_conductivity_W_per_m_K": 3.3, "conductivity_in_100_nm_grains_W_per_m_K": 2.3, "conductivity_by_axis_within_one_100_nm_grain_W_per_m_K": {"a": 2.4, "b": 2.2, "c": 2.4}, "frequency_below_which_heat_is_carried_in_100_nm_grains_cm-1": {"50%": 57, "90%": 93}, "percent_of_heat_by_the_lowest_three_branches_in_100_nm_grains": 56, "lattice_thermal_diffusivity_mm2_per_s": 2.6, "isochoric_heat_capacity_MJ_per_m3_K": 1.25, "heat_carriers": {"median_free_path_nm": 24, "median_speed_km_per_s": 2.0, "median_lifetime_ps": 11, "percent_of_heat_capacity_that_carries_half_the_heat": 2.0}, "frequency_below_which_heat_is_carried_cm-1": {"50%": 44, "90%": 84}, "percent_of_heat_by_frequency_cm-1": {"0 to 20": 22, "20 to 30": 9, "30 to 40": 13, "40 to 50": 13, "50 to 60": 11, "60 to 70": 11, "70 to 80": 8, "80 to 90": 5, "90 to 100": 4, "over 100": 4}, "percent_of_heat_by_branch": {"1": 36, "2": 16, "3": 17, "4": 4, "5": 4, "6": 4, "7 to 36": 19}, "modes_that_carry_the_most_heat": [{"branch": 1, "at": "q = (0, 1/5, 0)", "equivalent_wavevectors": 2, "frequency_cm-1": 10, "speed_km_per_s": 2.1, "lifetime_ps": 560, "percent_of_heat": 4.0}, {"branch": 2, "at": "q = (1/9, 0, −1/9)", "equivalent_wavevectors": 2, "frequency_cm-1": 12, "speed_km_per_s": 2.0, "lifetime_ps": 410, "percent_of_heat": 2.7}, {"branch": 1, "at": "q = (1/9, 0, −1/9)", "equivalent_wavevectors": 2, "frequency_cm-1": 12, "speed_km_per_s": 2.0, "lifetime_ps": 410, "percent_of_heat": 2.7}, {"branch": 3, "at": "q = (0, 0, 1/9)", "equivalent_wavevectors": 2, "frequency_cm-1": 19, "speed_km_per_s": 3.8, "lifetime_ps": 110, "percent_of_heat": 2.4}, {"branch": 3, "at": "q = (1/9, 0, 0)", "equivalent_wavevectors": 2, "frequency_cm-1": 19, "speed_km_per_s": 3.8, "lifetime_ps": 100, "percent_of_heat": 2.3}, {"branch": 1, "at": "q = (1/9, 1/5, 0)", "equivalent_wavevectors": 4, "frequency_cm-1": 15, "speed_km_per_s": 2.1, "lifetime_ps": 140, "percent_of_heat": 1.6}, {"branch": 1, "at": "q = (0, 1/5, 1/9)", "equivalent_wavevectors": 4, "frequency_cm-1": 15, "speed_km_per_s": 2.1, "lifetime_ps": 140, "percent_of_heat": 1.6}, {"branch": 1, "at": "q = (1/9, 1/5, 1/9)", "equivalent_wavevectors": 4, "frequency_cm-1": 19, "speed_km_per_s": 1.9, "lifetime_ps": 180, "percent_of_heat": 1.5}], "heat_capacity_weighted_anharmonic_linewidth_percent_of_frequency": 3.3, "that_linewidth_without_four_phonon_scattering_percent": 1.9, "cubic_forces_at_classical_thermal_displacements_percent_of_harmonic": 28, "four_phonon_percent_of_heat_carrying_phonons_scattering": 16, "tunnelling_percent_of_conductivity": null}, "ground_state": {"method": "r²SCAN+rVV10", "program": "dft", "energy_above_hull_meV_per_atom": 6, "magnetic_order": "none"}, "notes_on_the_results": {"notes": ["The direction of the lowest principal value lies 34° from the normal to b and c.", "The conductivity would be 20% higher without four-phonon scattering, and unchanged in the relaxation-time approximation.", "Our own correction for the longest sound waves, which phono3py's mesh samples poorly, gives 9% of the conductivity.", "The grains' walls are taken to scatter every phonon. The conductivity in grains includes 0.33 W/(m K) of tunnelling, which was calculated again with the walls' scattering added to the modes' widths. The values by axis within one grain include tunnelling.", "Tunnelling isn't calculated again for the mean values without four-phonon scattering and with one isotope of each element, but is held at 0.33 W/(m K).", "By the fitted force constants, the lowest optical mode at Γ is 72 cm⁻¹, with 71% of its kinetic energy on Te (40% on Te1 and 31% on Te2), 19% on Sr and 10% on Ca; and the lowest mode of the waves that double the cell, at the zone-boundary point q = (1, 0, 0) ≡ (0, 1, 0), is 46 cm⁻¹, with 69% of its kinetic energy on Te (49% on Te1 and 20% on Te2), 18% on Sr and 13% on Ca. A mode can be low because its atoms are heavy, so these shares needn't show which atom is held most loosely.", "A separate calculation of its harmonic spectrum, by frozen waves, found no imaginary mode at its own wavevectors."]}, "run_times": {"this_property": ["Drawing of randomly displaced supercells: 2 s on 4 vCPUs (AMD EPYC).", "r²SCAN+rVV10 single point, 122 runs: from 9 s (48 atoms, 6 k-points) to 42 s (60 atoms, 12 k-points) on 16 vCPUs (AMD EPYC), summing to 38 min.", "r²SCAN DFPT permittivity and Born charges with their ground state (12 atoms, 36 k-points, further k-points of its own for the field's response): 39 s on 16 vCPUs (AMD EPYC).", "phono3py and FourPhonon, phonon Boltzmann transport with three-phonon scattering and randomly sampled four-phonon processes, after a fit of force constants to given forces (12 atoms, 810 three-phonon q-points): 6.7 min on 16 vCPUs (AMD EPYC).", "Together these used 12 vCPU-hours."]}}